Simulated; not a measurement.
{"formula": "NaYGe2O6", "space_group": "C2/c", "property": "band gap", "method": {"name": "HSE06, without phonons or spin–orbit coupling, but for the values that name the coupling", "program": "dft", "known_error": "In our tests on crystals other than halides to which it gave 4 to 6 eV, HSE06 missed 14 measured band gaps by 0.4 eV on average, nearly always too narrow, and 28 edges of absorption by as much, either way."}, "notes": ["Coordinates of k are in the reciprocal axes of the conventional cell."], "structure": {"cell": {"a": 10.49, "b": 9.588, "c": 5.669, "beta": 107.2}, "sites": [["Na", "4e", 0, 0.1898, 0.25], ["Y", "4e", 0, 0.608, 0.25], ["Ge", "8f", 0.2086, 0.0871, 0.742], ["O", "8f", 0.1176, 0.4202, 0.1511], ["O", "8f", 0.1385, 0.2484, 0.6628], ["O", "8f", 0.1422, 0.0165, 0.972]], "relaxed_in": "r²SCAN", "starting_structure": "a calculated one from the Alexandria database"}, "values": {"band_gap_eV": 5.43, "gap_type": "indirect", "valence_top_at": "zone-boundary point k = (1, 0, 0)", "conduction_bottom_at": "Γ", "least_direct_gap_eV": 5.49, "least_direct_gap_at": "Γ", "band_gap_with_spin_orbit_eV": 5.43}, "ground_state": {"method": "r²SCAN", "program": "dft", "energy_above_hull_meV_per_atom": 12, "band_gap_eV": 4.32, "magnetic_order": "none"}, "notes_on_the_results": {"notes": ["Spin–orbit coupling doesn't change the gap in r²SCAN on this structure, and so is taken not to change HSE06's."]}, "run_times": {"this_property": ["HSE06 single point with band energies (20 atoms, 24 k-points, bands at 3 k-points): 22 s on 16 vCPUs (AMD EPYC).", "r²SCAN+SOC single point with band energies (20 atoms, 36 k-points, with a search for the band edges over many further k-points): 17 s on 16 vCPUs (AMD EPYC).", "Together these used 10 vCPU-minutes.", "Of these, the runs added for a study of the band edges with spin–orbit coupling (methods run: r²SCAN+SOC) used 4.5 vCPU-minutes.", "A calculation may also rest on runs that weren't added for it."]}}